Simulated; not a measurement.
{"formula": "KSi2BO6", "space_group": "P2_12_12_1", "property": "second-order optical susceptibility", "method": {"name": "r²SCAN perturbation theory to third order, for the electrons at low frequency with the ions held", "program": "The DFT code, with our own scripts for the figures over directions", "known_error": "In our tests on 17 crystals with gaps over 1.5 eV in r²SCAN, a main entry was typically 15% from the one measured with infrared light and at worst 3 times it, in NaNO₂, and small entries were far rougher."}, "notes": ["The response has local fields but no excitons, and keeps r²SCAN's own gap, which is about 6.2 eV on its k-mesh, though a mesh can miss the band edges.", "d is half of χ⁽²⁾, in Voigt's notation with x, y and z along a, b and c. Symmetry, and Kleinman's at low frequency, gives the entries that aren't listed, and all change sign in the inverted crystal.", "A powder's d is Kurtz and Perry's root mean square over orientations, which ignores phase matching. The largest d is a size, without its sign.", "Miller's ratio is the powder's d over the cube of the mean linear susceptibility.", "The remaining notes are on the crystal's structure and ground state.", "The gap in r²SCAN is typically 20 to 30% too narrow, by our tests."], "structure": {"cell": {"a": 4.705, "b": 9.96, "c": 10.445}, "sites": [["K", "4a", 0.2004, 0.0332, 0.3112], ["Si", "4a", 0.2134, 0.3915, 0.4349], ["Si", "4a", 0.2339, 0.3016, 0.9244], ["B", "4a", 0.2101, 0.2315, 0.6572], ["O", "4a", 0.0136, 0.3043, 0.3408], ["O", "4a", 0.0245, 0.8046, 0.472], ["O", "4a", 0.0454, 0.12, 0.6035], ["O", "4a", 0.1117, 0.255, 0.7891], ["O", "4a", 0.1234, 0.5502, 0.4197], ["O", "4a", 0.1663, 0.357, 0.5851]], "relaxed_in": "r²SCAN", "starting_structure": "a measured one from the Crystallography Open Database"}, "values": {"powder_d_pm_per_V": 0.12, "largest_d_with_pump_and_harmonic_polarised_alike_pm_per_V": 0.17, "light_polarised_for_that_d": "at θ = 55° from z and φ = 45° from x", "d_pm_per_V": {"d14": -0.14}, "refractive_indices_for_light_polarised": {"along a": 1.566, "along b": 1.565, "along c": 1.566}, "miller_ratio_pm_per_V": 0.04}, "measured": ["Measured: refractive index 1.561 (at 589 nm, least principal value, immersion).", "Measured: refractive index 1.563 (at 589 nm, middle principal value, immersion).", "Measured: refractive index 1.564 (at 589 nm, greatest principal value, immersion)."], "ground_state": {"method": "r²SCAN", "program": "dft", "energy_above_hull_meV_per_atom": 0, "magnetic_order": "none"}, "run_times": {"this_property": ["r²SCAN DFPT Raman tensors and χ⁽²⁾ with their ground state (40 atoms, 16 k-points, further k-points of its own for the field's response): 81 s on 16 vCPUs (AMD EPYC)."]}}